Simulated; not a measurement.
{"formula": "PuWC2", "space_group": "Pnma", "property": "plasma frequency and Fermi velocity", "method": {"name": "r²SCAN", "program": "The DFT code and BoltzTraP2 26.3.1", "known_error": "In our tests on 28 metals, its plasma frequencies missed the measured ones by 13% in the median and were mostly too high, most of all in the magnets Fe and FeSn, at 1.7 and 2.6 times the measured."}, "notes": ["BoltzTraP2 interpolated the bands from 444 irreducible k-points. The sums over the Fermi surface are at 300 K, without spin–orbit coupling. The plasma frequency is Drude's, unscreened. All electrons are taken to have one mean free path λ, which isn't calculated. Correlations that make electrons heavier are left out.", "In reality an actinide's 5f bands are much changed by spin–orbit coupling and by correlation, which are left out, so these figures are only a rough guide wherever those bands reach the Fermi level.", "These are the figures of the magnetic order that is given, and can change much with that order.", "The remaining notes are on the crystal's structure and ground state.", "A partly filled 5f shell has several states in r²SCAN, and a calculation can end in one that is up to 0.1 eV per atom above the lowest, with another gap and another ranking of the magnetic orders. In our tests, r²SCAN's volumes for metals with moments on plutonium ran from 6% too small to 10% too large.", "The ground state's moments on plutonium are the spins alone, without the orbital moments that spin–orbit coupling brings. The real moments on plutonium, and their order, may be quite different, and in many such metals they vanish.", "DFT can miss strong correlation in the 5f bands of plutonium, so the real states at the Fermi level may be quite different.", "r²SCAN can give a metal moments that are too large, or that the real one lacks, and can choose the wrong order."], "caution": "Some of these results are doubtful; see the notes after them.", "structure": {"cell": {"a": 5.735, "b": 3.37, "c": 10.805}, "sites": [["Pu", "4c", 0.0775, 0.25, 0.1392], ["W", "4c", 0.4134, 0.25, 0.8944], ["C", "4c", 0.1661, 0.25, 0.7493], ["C", "4c", 0.2254, 0.25, 0.4833]], "relaxed_in": "r²SCAN", "starting_structure": "a calculated one from the Materials Project"}, "values": {"plasma_frequency_eV": 0.6, "rms_fermi_velocity_1e5_m_per_s": 1.09, "resistivity_times_mean_free_path_1e-16_ohm_m2": 160, "lowest_plasma_frequency_eV": 0.4, "highest_plasma_frequency_eV": 0.69, "resistivity_times_mean_free_path_along_best_axis_1e-16_ohm_m2": 127, "resistivity_times_mean_free_path_along_worst_axis_1e-16_ohm_m2": 310}, "ground_state": {"method": "r²SCAN", "program": "dft", "energy_above_hull_meV_per_atom": 0, "magnetic_order": "antiferromagnetic"}, "notes_on_the_results": {"notes": ["The plasma frequency is 0.69 eV along b, 0.66 along c and 0.40 along a, with a root mean square of 0.60. On their own k-mesh, these sums have 0.15 states per eV and atom at the Fermi level.", "The resistivity times λ is 127 × 10⁻¹⁶ Ω m² along b, 131 along c and 310 along a, with a harmonic mean of 160.", "In this method it has few carriers, whose number rests on a slight overlap of the bands, so these figures are only rough.", "The remaining notes are on the crystal's structure and ground state.", "Spin–orbit coupling takes the ground state's density of states at the Fermi level from 0.20 to 0.32 per eV per atom."]}, "run_times": {"this_property": ["r²SCAN single point with band energies, 5 runs (16 atoms, 448 k-points, spin-polarised): from 2.5 min (bands at 192 k-points) to 3.6 min (bands at 320 k-points) on 16 vCPUs (AMD EPYC), summing to 15 min.", "BoltzTraP2, band interpolation and Boltzmann transport, 3 runs (16 atoms, 18 bands): from 4 s (78 irreducible k-points) to 6 s (444 irreducible k-points) on 4 vCPUs (AMD EPYC), summing to 14 s.", "Together these used 4.0 vCPU-hours."]}}